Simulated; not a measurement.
{"formula": "Li6NBrCl2", "space_group": "C2/m", "property": "spin–orbit splittings at the band edges", "method": {"name": "r²SCAN with spin–orbit coupling", "program": "dft", "known_error": "In our tests on 11 semiconductors with no atom heavier than tellurium, r²SCAN's split-off energies were typically 5% under the measured ones (in Carrier and Wei, arXiv:cond-mat/0403409), while its gaps are usually too narrow, and its spin splittings have had only one test against measurement (Sakano et al., arXiv:1205.3005)."}, "notes": ["The bands, and so the gap, were made self-consistent with spin–orbit coupling, with no atom moved.", "The crystal has an inversion, which with time reversal keeps every level twofold, so no band's spins are split.", "Coordinates of k are in the reciprocal axes of the conventional cell.", "The remaining notes are on the crystal's structure and ground state.", "The gap in r²SCAN is typically 20 to 30% too narrow, by our tests."], "structure": {"cell": {"a": 8.037, "b": 7.915, "c": 6.495, "beta": 124.2}, "sites": [["Li", "4i", 0.1292, 0, 0.8271], ["Li", "8j", 0.16, 0.1765, 0.2269], ["N", "2a", 0, 0, 0], ["Br", "2b", 0, 0.5, 0], ["Cl", "4h", 0, 0.2251, 0.5]], "relaxed_in": "r²SCAN", "starting_structure": "a calculated one, made by putting other elements into a structure from the Materials Project or the Crystallography Open Database and relaxing it with the learned potential PET-OMat"}, "values": {"r²SCAN_gap_without_the_coupling_eV": 3.03, "r²SCAN_gap_with_the_coupling_eV": 3.03, "valence_top_at": "zone-boundary point k = (1, 0, −0.5)", "conduction_bottom_at": "Γ", "valence_spin_splitting_meV": 0, "valence_spin_splitting_coefficient_α_eV_Å": 0, "conduction_spin_splitting_meV": 0, "conduction_spin_splitting_coefficient_α_eV_Å": 0}, "ground_state": {"method": "r²SCAN", "program": "dft", "energy_above_hull_meV_per_atom": 29, "magnetic_order": "none"}, "notes_on_the_results": {"notes": ["Without the coupling, the valence edge at the zone-boundary point k = (1, 0, −0.5) has three levels within 286 meV. With it, the second pair of levels there lies 63 meV lower than the first, and the third 287 meV lower. The closest fit to one threefold level has a split-off energy of 23 meV. That doesn't count as a value, since unrelated levels can fit so small an energy by chance.", "Without the coupling, the conduction edge isn't a threefold level that lies clear of the other bands, so it gets no split-off energy."]}, "run_times": {"this_property": ["r²SCAN+SOC single point with band energies (10 atoms, 60 k-points, with a search for the band edges over many further k-points): 9 s on 16 vCPUs (Intel Xeon)."]}}